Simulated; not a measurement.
{"formula": "Rb2FeSbF6", "space_group": "I4/mmm", "property": "Mössbauer parameters", "of": {"nucleus": "121Sb"}, "method": {"name": "r²SCAN", "program": "dft", "known_error": "In our tests its isomer shifts missed 16 measured ones by 0.5 mm/s on average, and its quadrupole couplings missed 83 measured ones of various elements, three of them Sb's, by 10% in the median."}, "notes": ["The parameters are for atoms at rest. Velocities are for the γ ray of 37.13 keV. They are calculated without the U, on the structure and in the magnetic order that r²SCAN+U gave. The coupling is eQVzz, for the ground level's tabulated quadrupole moment Q of −543 mb (Stone, IAEA, INDC(NDS)-0833, 2021).", "The hyperfine field rests on the calculated magnetic order, leaves out its orbital and dipolar parts, and isn't given as a value. At Sb in Pd₂MnSb it was 15% too large (Phys. Rev. C 13, OSTI 7362589).", "The isomer shift is against InSb, from the density at the nucleus by a straight line that is fitted to the measured shifts of 16 sites. In our tests that line put InSb itself at +0.47 mm/s, and not at zero. How well it ranks similar crystals hasn't been tested.", "Spin–orbit coupling is left out, which can move the gradients at and beside Sb. In our tests it moved some heavy elements' by next to nothing, and Bi's in Bi₂Se₃ by over half.", "The gradients are those of the magnetic state, whose order, uneven filling of the orbitals or slight distortion can give a site a gradient or an asymmetry that the structure's symmetry forbids.", "The remaining notes are on the crystal's structure and ground state.", "In our tests on five chlorides and bromides, the gap in r²SCAN with a U was up to 1.5 eV too narrow. We have tested no fluoride, whose gap may be several eV too narrow.", "r²SCAN+U can choose the wrong magnetic order, or give one to a crystal that really has none."], "caution": "The crystal's structure or ground state is in some doubt; see the notes after the results.", "structure": {"cell": {"a": 6.085, "c": 10.063}, "sites": [["Rb", "4d", 0, 0.5, 0.25], ["Fe", "2a", 0, 0, 0], ["Sb", "2b", 0, 0, 0.5], ["F", "4e", 0, 0, 0.1939], ["F", "8h", 0.247, 0.247, 0]], "relaxed_in": "r²SCAN+U (U = 2.5 eV on Fe)", "starting_structure": "a calculated one from the Alexandria database"}, "values": {"sites": {"Sb": {"isomer_shift_mm_per_s": -8.47, "quadrupole_coupling_mm_per_s": 32.13, "Vzz_1e21_V_per_m2": -73.3, "asymmetry": 0.01, "Vzz_axis": "along c", "contact_hyperfine_field_T": null}}}, "ground_state": {"method": "r²SCAN+U", "program": "dft", "energy_above_hull_meV_per_atom": 215, "magnetic_order": "antiferromagnetic"}, "notes_on_the_results": {"notes": ["At Sb the calculation gives a contact hyperfine field of size 53.3 T.", "By Löwdin's projections, Sb's valence shell holds 1.89 s and 1.95 p electrons, of which the p orbital along the axis of Vzz holds 1.10 electrons, and the two across it 0.42 each on average. These counts move charge from anions to cations, so they compare only between sites with like neighbours, and to about 0.03 electron. In our tests such counts followed large changes of a gradient, but not always those of about 10%. In a few test crystals an s electron was worth about −19 mm/s of shift, and a p electron +1.", "The remaining notes are on the crystal's structure and ground state.", "The electrons with a U may settle in several states, and this is the lowest that a search found in this cell."]}, "run_times": {"this_property": ["r²SCAN single point (20 atoms, 32 k-points, spin-polarised): 1.7 min on 4 vCPUs (Intel Xeon).", "r²SCAN single point, 2 runs (20 atoms, 108 k-points, spin-polarised): 39 to 46 s each on 16 vCPUs (Intel Xeon).", "r²SCAN single point with electric field gradients (20 atoms, 108 k-points, spin-polarised): 40 s on 16 vCPUs (Intel Xeon).", "Together these used 40 vCPU-minutes."]}}